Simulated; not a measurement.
{"step": "Ti(CH3CH(CH3)O)4* → Ti(CH3CH(CH3)O)3(CH3C(CH3)O)* + H*", "covered_by": "Si*, 16 in the cell, or 8.8 a nm²", "face": "C54-TiSi₂(111)", "about": "Part of a network of reactions for the thermal atomic layer deposition of TiSi2 on itself. The slab was cut from the crystal at rev-vdW-DF2's lattice (a = 4.805, b = 8.267, c = 8.541 Å), and is 6.9 Å thick, with its lowest 42% of atoms held and Si outermost. In rev-vdW-DF2 it had the lowest surface energy of 26 endings of 9 low-index faces that aren't polar, each in its smallest cell, at chemical potentials midway between those of the film's equilibria with its two neighbouring solids. In rev-vdW-DF2's tests of this slab with Cl, CO and an adatom, a finer k-mesh than the energies' moved an energy of adsorption by up to 0.01 eV (1.1%), a wider cell (where the site was the same) by 0.006 eV (0.5%), and more held layers by 0.04 eV (3.5%), where the percentages are of those energies' mean size. The film is taken to be this form of the crystal, though it may grow in another, or be amorphous.", "method": "Plane-wave PAW DFT in our DFT code. rev-vdW-DF2 made the structures and vibrations, from starts that learned potentials proposed, and r²SCAN+rVV10, optB88-vdW and RPBE are single points on those structures. optB88-vdW is close kin to rev-vdW-DF2, so their agreement shows little. RPBE has no dispersion, so it binds large fragments too weakly, to the slab and to each other. A star marks what is adsorbed. Energies are electronic, with no zero-point energy unless they say so. PET-MAD ran with D3 dispersion. The slab is Ti32Si64, with its lowest 40 atoms held, in a cell of 1.82 nm² by 30 Å, with a dipole correction. Its k-mesh is 2×2 shifted for structures and 2×2 shifted for energies, which are extrapolated from a Gaussian smearing of 0.2 eV. Each energy had a search for lower electronic states. rev-vdW-DF2's also tested for a magnet, and the other methods have spin only where it found one. In a bond or a structure the slab's atoms are marked (s) and the layer's (l), and z is from the slab's highest atom under the layer alone. Atoms count as bonded within 1.22 times the sum of their covalent radii plus 0.1 Å, and hollows of different stacking aren't told apart. Wavenumbers are with the slab held still, so by the reduced mass the stretch of a bond to one of its atoms is too low, by up to about half where that atom is much the lighter. The layer is held still too, so the stretch of a heavy atom's bond to one of its light atoms can be several times too low. The layer serves as the surface. Its atoms stay near their places in the lowest arrangement found in which all touch the slab, and none of the slab's moves by over about 1.8 Å. Each energy is taken against that layer alone. Whatever the equation names is added to the whole layer. Whether such a layer would form, or last at a process's temperature, isn't tested here. Each reactant and product is at its lowest found, in a cell of its own with the whole layer. But Ti(CH3CH(CH3)O)4* was sought by landing the free molecule, so a lower form may lie behind a barrier. A path may pass through such a form, and the values still count from the given one.", "the_layer_alone_in_rev-vdW-DF2": {"copies_by_their_bonds": {"Si to 2 Si and 1 Ti": 7, "Si to 4 Si and 2 Ti": 5, "Si to 2 Si and 2 Ti": 2, "Si to 3 Si and 2 Ti": 1, "Si to 1 Si and 1 Ti": 1}, "contacts_of_bonding_length_between_copies": {"Si–Si": 14}, "it_rebuilds_the_face": "It moves atoms of the slab by up to about 1.2 Å."}, "search": "The learned potential PET-MAD began 18 scans and 40 guesses with the bonds half made, and refined the lowest. DFT tried 2 of its lowest paths, and a lower one may exist. Moves between sites are taken to be faster than the step.", "known_errors": ["Against 15 barriers of small molecules on Ru, Rh, Ir and NiAl, derived from measurements (three are those of functionals that match molecular beams, one of them RPBE), the mean absolute error was 0.41 eV (46% of the mean size) in rev-vdW-DF2, 0.50 (55%) in r²SCAN+rVV10, 0.35 (39%) in optB88-vdW and 0.16 (18%) in RPBE. On average rev-vdW-DF2 put the 7 from the gas 0.56 eV (77%) too low, the 5 splittings on the surface 0.29 eV (31%) too low and the 3 recombinations 0.28 eV (22%) too high. In rev-vdW-DF2, 29 differences between them of over 0.2 eV (0.87 on average) were 58% off, and 86% had the right sign. So rev-vdW-DF2 missed our pass mark (0.2 eV and 25%, with differences under 50% off and 85% right in sign). RPBE met it. Trends between faces are barely tested. No measured case had a halogen, a precursor or a large ligand, or was on Mo or a silicide.", "In all 26 whole reactions that were checked against tabulated enthalpies (of metal halides, carbonyls and RuO₄), all four methods put the way from the gaseous precursor to the film too far uphill, by a mean 1.6 to 1.9 eV a molecule (47% to 57% of the mean size). Their spread doesn't show this error, and how it's shared among the steps is unknown.", "That check is of clean faces. Among spectators only two values were checked, water's binding among O on Ru and CO's barrier to burning among O on Rh (with 0.44 of a layer, against the measured 0.5), and the mean absolute error was 0.18 eV (20% of the mean size) in rev-vdW-DF2, 0.33 (37%) in r²SCAN+rVV10, 0.18 (21%) in optB88-vdW and 0.27 (30%) in RPBE. These are too few for a pass.", "A lower arrangement may exist. A fragment that is no step's reactant has seldom had such a start.", "Of 161 random states and tops on covered faces, a search twice as long from another seed found one lower by over 0.1 eV for 29 (18%), by 1.12 eV at most, and only a higher one for 25. It found one for 1 of the 2 that had none.", "In 14 random cases with no spin in the narrower cells, VASP's r²SCAN+rVV10 gave the saddles' heights over their two ends within 0.008 eV of this program's on average (1.0% of their mean size), and 0.04 eV at worst."], "outcome": "The top is a saddle that was converged on DFT's forces, with a negative curvature along its mode. DFT relaxations from its two sides gave the structures before and after it. Those could stop at 0.05 eV/Å, so either may be a shelf and no true minimum.", "top_above_the_reactants_eV": {"covered": {"rev-vdW-DF2": 1.75, "r²SCAN+rVV10": 1.69, "optB88-vdW": 1.73, "RPBE": 1.68, "range": "0.07 eV, 4% of their mean size (0.06 eV without RPBE)"}, "clean": {"rev-vdW-DF2": 1.15, "r²SCAN+rVV10": 1.21, "optB88-vdW": 1.22, "RPBE": 1.64}}, "top_above_the_free_molecule_eV": {"covered": {"r²SCAN+rVV10": -0.2, "optB88-vdW": -0.23, "RPBE": 1.89, "signs": "differ, but only by RPBE's"}, "clean": {"rev-vdW-DF2": -0.77, "r²SCAN+rVV10": -0.87, "optB88-vdW": -0.95, "RPBE": 1.95}}, "rise_of_the_top_from_the_clean_face_eV": {"r²SCAN+rVV10": 0.67, "optB88-vdW": 0.72, "RPBE": -0.06, "signs": "differ, but only by RPBE's"}, "rates": {"about": "By transition-state theory, at kT/h over the highest in free energy of the top and the two sides, with no tunnelling, diffusion or count of equivalent paths. Where two fragments meet, a constant is per site, and is to be multiplied by both coverages. The adsorbate's atoms vibrate harmonically on a rigid slab, with imaginary modes and those under 50 cm⁻¹ raised to that, which understates the entropy of what is loosely bound. They leave out the layer's own vibrations and the entropy of its arrangements. The products apart have no energy here, so no rise to them is counted.", "°C": [200, 300, 400], "forward": {"rev-vdW-DF2_zero_point_change_to_the_top_eV": -0.18, "rev-vdW-DF2_prefactor_over_the_top_at_300_°C_per_s": "5.1e+12", "log10_rate_constant_per_s": {"rev-vdW-DF2": [-4.0, -1.0, 1.1], "r²SCAN+rVV10": [-3.4, -0.5, 1.5], "optB88-vdW": [-3.9, -0.9, 1.2], "RPBE": [-3.4, -0.5, 1.5], "range": [0.6, 0.5, 0.4], "range_without_RPBE": [0.6, 0.5, 0.4]}}, "from_the_gas": {"about": "Of an ideal gas that is trapped at every collision, and then either leaves or takes this step, on 15 sites a nm².", "collisions_per_site_and_s_at_10_Pa": [4800.0, 4400.0, 4000.0], "log10_chance_per_collision": {"rev-vdW-DF2": [-6.2, -6.2, -6.3], "r²SCAN+rVV10": [-4.2, -4.6, -4.9], "optB88-vdW": [-3.9, -4.4, -4.7], "RPBE": [-26.5, -23.0, -20.5], "range": [22.6, 18.6, 15.8], "range_without_RPBE": [2.3, 1.8, 1.6]}}}, "in_rev-vdW-DF2": {"apart": {"Ti(CH3CH(CH3)O)4*": "O to 1 Si"}, "along_the_path": {"before": {"eV_against_the_top_on_the_structures_mesh": -1.35, "parting_C6–H7_Å": 1.11, "bonded": "Ti to 1 Si; O to 1 Si"}, "top": {"eV_against_the_top_on_the_structures_mesh": 0.0, "parting_C6–H7_Å": 2.21, "bonded": "Ti to 2 Si; H to 1 Si; O to 1 Si"}, "after": {"eV_against_the_top_on_the_structures_mesh": -0.36, "parting_C6–H7_Å": 3.53, "bonded": "Ti to 2 Si; H to 1 Si; O to 1 Si"}}, "at_the_top": {"bonds_to_the_slab_Å": {"Ti1–Si(l)": [2.85, 3.14], "H7–Si(l)": [1.53], "O23–Si(l)": [1.79]}, "own_bonds_Å": {"C2–C6": 1.49, "C6–C8": 1.49, "Ti1–O12": 1.91, "C6–O12": 1.28, "C13–C17": 1.52, "C17–C19": 1.51, "Ti1–O23": 2.04, "C17–O23": 1.49, "C24–C28": 1.53, "C28–C30": 1.53, "Ti1–O34": 1.82, "C28–O34": 1.42, "C35–C39": 1.52, "C39–C41": 1.52, "Ti1–O45": 1.78, "C39–O45": 1.43}, "bader_charge_e": -0.56, "bader_charges_e": {"Ti1": 2.04, "C2": 0.01, "C6": 0.74, "C8": -0.0, "O12": -1.18, "C13": 0.02, "C17": 0.4, "C19": 0.03, "O23": -1.31, "C24": 0.03, "C28": 0.54, "C30": 0.03, "O34": -1.08, "C35": 0.03, "C39": 0.51, "C41": 0.02, "O45": -1.08}, "work_function_eV": {"the_layer_alone": 4.85, "with_it": 3.39}, "moment_of_the_cell_μB": 0.41, "wavenumbers_cm-1": "30i 21 32 40 42 52 54 55 58 63 71 81 87 93 101 117 130 136 145 148 163 173 205 215 218 226 231 236 248 268 282 306 328 346 363 394 400 414 421 427 451 460 466 524 542 575 582 594 604 761 794 833 852 874 877 898 905 906 912 913 915 939 976 996 1011 1040 1077 1095 1112 1114 1115 1131 1146 1149 1161 1242 1298 1307 1308 1312 1315 1331 1339 1342 1343 1343 1346 1359 1360 1361 1375 1391 1404 1417 1421 1423 1426 1427 1431 1433 1436 1438 1440 1449 1451 1454 1455 1837 2866 2871 2882 2890 2915 2935 2936 2938 2939 2939 2948 2952 2967 3005 3006 3006 3008 3012 3013 3014 3018 3021 3023 3027 3032 3039 3048", "structure_Å": "Ti1 0.00 0.00 3.94; C2 -0.82 -4.22 4.03; H3 -0.74 -4.57 5.08; H4 -1.87 -3.95 3.83; H5 -0.53 -5.06 3.39; C6 0.09 -3.06 3.83; H7 -0.53 -2.99 1.70; C8 1.56 -3.21 3.79; H9 2.00 -2.53 3.03; H10 1.87 -4.24 3.58; H11 1.99 -2.90 4.76; O12 -0.39 -1.87 3.90; C13 -1.22 3.32 4.24; H14 -0.50 3.65 3.47; H15 -1.76 4.21 4.59; H16 -0.67 2.89 5.09; C17 -2.20 2.32 3.66; H18 -2.72 2.77 2.80; C19 -3.24 1.81 4.65; H20 -2.76 1.41 5.55; H21 -3.86 1.04 4.18; H22 -3.89 2.65 4.94; O23 -1.43 1.18 3.09; C24 0.30 -0.53 7.72; H25 1.00 0.32 7.75; H26 0.04 -0.80 8.76; H27 0.81 -1.38 7.25; C28 -0.95 -0.16 6.93; H29 -1.45 0.70 7.43; C30 -1.95 -1.32 6.85; H31 -1.47 -2.20 6.40; H32 -2.81 -1.05 6.24; H33 -2.30 -1.59 7.86; O34 -0.58 0.26 5.64; C35 3.77 -0.23 5.17; H36 4.13 -0.74 4.26; H37 4.65 0.15 5.72; H38 3.25 -0.96 5.81; C39 2.85 0.92 4.79; H40 2.47 1.41 5.71; C41 3.54 1.95 3.91; H42 3.92 1.47 2.99; H43 2.84 2.75 3.62; H44 4.39 2.41 4.44; O45 1.72 0.40 4.09; Si(l) 0.71 -0.24 1.18; Si(l) -1.48 0.91 1.32; Si(l) -1.37 -3.10 0.43"}}, "notes": ["Ti(CH3CH(CH3)O)4* is bound differently on the clean face (Ti to 2 Si and 1 Ti; O to 1 Si (×2)), so the two faces' values are of unlike states.", "Ti(CH3CH(CH3)O)4* is taken as it lands from the gas, with no full bond from its Ti to the slab. A form with one may be much lower, and may be the one in which it lands on another face.", "In RPBE the reactant lies above the free molecule at this structure, so barriers and rates from that state mean little there."], "run_times": ["a search for a fragment's layers with the learned potential PET-MAD (136 atoms): 6,369 s on 16 vCPUs (AMD EPYC).", "anneals by molecular dynamics, and relaxations with a learned potential, and not DFT (112 atoms): 98 s on one shared H100.", "relaxations with a learned potential, and not DFT (112 atoms): 3 s on one shared H100.", "rev-vdW-DF2 relaxation of a slab in our DFT code, 4 runs (112 atoms): 106 to 187 s each on 16 vCPUs (AMD EPYC).", "rev-vdW-DF2 single point on a slab in our DFT code, with a search for lower electronic states, 4 runs (112 to 157 atoms): 86 to 940 s each on 16 vCPUs (AMD EPYC, Intel Xeon).", "a search for a fragment's poses with the learned potential PET-MAD (157 atoms): 2,780 s on 16 vCPUs (AMD EPYC).", "a search for a step's saddles with the learned potential PET-MAD (157 atoms): 3,118 s on 16 vCPUs (AMD EPYC).", "rev-vdW-DF2 search for a saddle and its ends in our DFT code, with the learned potential PET-MAD choosing the steps (157 atoms): 11,417 s on 16 vCPUs (Intel Xeon).", "r²SCAN+rVV10 single point on a slab in our DFT code, with a search for lower electronic states, 2 runs (112 to 157 atoms): 384 to 449 s each on 16 vCPUs (AMD EPYC, Intel Xeon).", "optB88-vdW single point on a slab in our DFT code, with a search for lower electronic states, 2 runs (112 to 157 atoms): 123 to 505 s each on 16 vCPUs (Intel Xeon).", "RPBE single point on a slab in our DFT code, with a search for lower electronic states, 2 runs (112 to 157 atoms): 75 to 216 s each on 16 vCPUs (AMD EPYC, Intel Xeon).", "rev-vdW-DF2 force constants of an adsorbate by finite differences in our DFT code, 8 runs (157 atoms): 942 to 3,056 s each on 16 vCPUs (AMD EPYC, Intel Xeon)."]}